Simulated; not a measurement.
{"formula": "Ba2Pd5Pt5", "space_group": "Pmmm", "property": "electric field gradients and quadrupole couplings", "method": {"name": "r²SCAN", "program": "our DFT code", "known_error": "These runs use's own PAW data, which differ from the ground state's."}, "notes": ["The gradients are for atoms at rest. Vzz is the tensor's principal value of largest size. A coupling is the size of eQVzz/h, for the isotope's tabulated quadrupole moment Q (Stone, IAEA, INDC(NDS)-0833, 2021). A site's number counts its element's sites in the structure's order.", "Spin–orbit coupling is left out, which can move the gradients at and beside Pt. In our tests it moved some heavy elements' by next to nothing, and Bi's in Bi₂Se₃ by over half."], "caution": "Some of these results are doubtful; see the notes after them.", "values": {"sites": {"Ba1": {"Vzz_1e21_V_per_m2": 5.94, "asymmetry": 0.07, "isotope": "137Ba", "quadrupole_coupling_size_MHz": 33.9, "highest_NQR_line_MHz": 17.0}, "Ba2": {"Vzz_1e21_V_per_m2": 6.58, "asymmetry": 0.28, "isotope": "137Ba", "quadrupole_coupling_size_MHz": 37.6, "highest_NQR_line_MHz": 19.0}, "Pd1": {"Vzz_1e21_V_per_m2": -5.35, "asymmetry": 0.54, "isotope": "105Pd", "quadrupole_coupling_size_MHz": 85.3, "highest_NQR_line_MHz": 24.3}, "Pd2": {"Vzz_1e21_V_per_m2": -4.44, "asymmetry": 0.15, "isotope": "105Pd", "quadrupole_coupling_size_MHz": 70.9, "highest_NQR_line_MHz": 21.2}, "Pd3": {"Vzz_1e21_V_per_m2": -4.3, "asymmetry": 0.04, "isotope": "105Pd", "quadrupole_coupling_size_MHz": 68.6, "highest_NQR_line_MHz": 20.6}, "Pt1": {"Vzz_1e21_V_per_m2": -12.2, "asymmetry": 0.84, "Vzz_axis": "along c"}, "Pt2": {"Vzz_1e21_V_per_m2": -14.0, "asymmetry": 0.79, "Vzz_axis": "at 54° to its shortest bond (to Pd)"}}}, "structure": {"cell": {"a": 4.392, "b": 5.488, "c": 9.557}, "sites": [["Ba", "1a", 0, 0, 0], ["Ba", "1g", 0, 0.5, 0.5], ["Pd", "1d", 0.5, 0, 0.5], ["Pd", "2q", 0, 0, 0.3312], ["Pd", "2r", 0, 0.5, 0.1671], ["Pt", "1f", 0.5, 0.5, 0], ["Pt", "4v", 0.5, 0.2487, 0.2474]], "relaxed_in": "r²SCAN", "starting_structure": "a calculated one from the Alexandria database"}, "ground_state": {"method": "r²SCAN", "program": "our DFT code", "energy_above_hull_meV_per_atom": 1, "magnetic_order": "none"}, "notes_on_the_results": {"notes": ["By Löwdin's projections in our DFT code, Pt1's d orbitals hold 8.96 electrons, and dxy + dx²−y² − (dxz + dyz)/2 − dz² is +0.21, with z along the axis of Vzz; Pt2's d orbitals hold 8.98 electrons, and dxy + dx²−y² − (dxz + dyz)/2 − dz² is +0.20, with z along the axis of Vzz. These counts move charge from anions to cations, so they compare only between sites with like neighbours, and to about 0.03 electron. A positive imbalance makes Vzz more positive, but uneven p orbitals, which aren't counted, often outweigh it.", "The gradient at Pd1, Pd2, Pd3, Pt1 and Pt2 is what is left of large parts that cancel. In our repeats of gradients over 0.3 × 10²¹ V/m² that passed our other checks, our DFT code's and VASP's sizes differed by over a quarter at 3 of 36 sites of Pd.", "At Ba1, Ba2, Pd1, Pd2 and Pd3, a coarser mesh of k-points may change the gradient by up to a quarter, or by 0.04 × 10²¹ V/m² where it is small.", "We haven't compared a gradient at Pt1 and Pt2 with measurement, so the known error doesn't cover it.", "Where the asymmetry is near 1, Vzz's sign and axis say little."]}, "run_times": {"this_property": ["Our DFT code, r²SCAN single point with electric field gradients (12 atoms, 800 k-points): 80 s on 4 vCPUs (Intel Xeon).", "Our DFT code, r²SCAN single point with electric field gradients on a coarser k-mesh as a check (12 atoms, 392 k-points): 25 s on 4 vCPUs (Intel Xeon).", "Our DFT code, r²SCAN single point (12 atoms, 392 k-points): 17 s on 16 vCPUs (AMD EPYC).", "Together these used 12 vCPU-minutes."]}}